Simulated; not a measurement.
{"formula": "CaPd2Sn", "space_group": "P6_3/mmc", "property": "plasma frequency and Fermi velocity", "method": {"name": "r²SCAN", "program": "The DFT code and BoltzTraP2 26.3.1", "known_error": "In our tests on 28 metals, its plasma frequencies missed the measured ones by 13% in the median and were mostly too high, most of all in the magnets Fe and FeSn, at 1.7 and 2.6 times the measured."}, "notes": ["BoltzTraP2 interpolated the bands from 680 irreducible k-points. The sums over the Fermi surface are at 300 K, without spin–orbit coupling. The plasma frequency is Drude's, unscreened. All electrons are taken to have one mean free path λ, which isn't calculated. Correlations that make electrons heavier are left out."], "caution": "The crystal's structure or ground state is in some doubt; see the notes after the results.", "values": {"plasma_frequency_eV": 6.13, "rms_fermi_velocity_1e5_m_per_s": 7.59, "resistivity_times_mean_free_path_1e-16_ohm_m2": 10.5, "lowest_plasma_frequency_eV": 4.83, "highest_plasma_frequency_eV": 6.69, "resistivity_times_mean_free_path_along_best_axis_1e-16_ohm_m2": 9.04, "resistivity_times_mean_free_path_along_worst_axis_1e-16_ohm_m2": 15.7}, "structure": {"cell": {"a": 4.569, "c": 9.181}, "sites": [["Ca", "2c", "1/3", "2/3", 0.25], ["Pd", "4f", "1/3", "2/3", 0.5727], ["Sn", "2a", 0, 0, 0]], "relaxed_in": "r²SCAN", "starting_structure": "a calculated one from the Open Quantum Materials Database"}, "ground_state": {"method": "r²SCAN", "program": "dft", "energy_above_hull_meV_per_atom": 19, "magnetic_order": "none"}, "notes_on_the_results": {"notes": ["The plasma frequency is 6.69 eV in the ab plane and 4.83 along c, with a root mean square of 6.13. On their own k-mesh, these sums have 0.52 states per eV and atom at the Fermi level.", "The resistivity times λ is 9.04 × 10⁻¹⁶ Ω m² in the ab plane and 15.7 along c, with a harmonic mean of 10.5.", "The remaining notes are on the crystal's structure and ground state.", "The crystal lies 19 meV per atom above another structure of this formula, one built by analogy with a form of EuPd₂Ge, in space group Pna2_1."]}, "run_times": {"this_property": ["r²SCAN single point with band energies, 2 runs (8 atoms, 405 k-points): 18 s (bands at 42 k-points) and 27 s (bands at 108 k-points) on 4 vCPUs (AMD EPYC).", "r²SCAN single point with band energies, 5 runs (8 atoms, 405 k-points): from 10 s (bands at 264 k-points) to 17 s (bands at 680 k-points) on 16 vCPUs (AMD EPYC), summing to 61 s.", "BoltzTraP2, band interpolation and Boltzmann transport, 4 runs (8 atoms, 5 bands): from 11 s (108 irreducible k-points) to 21 s (680 irreducible k-points) on 4 vCPUs (AMD EPYC), summing to 57 s.", "Together these used 23 vCPU-minutes."]}}